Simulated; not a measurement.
{"material": "amorphous Ta₀.₅Y₀.₅O₁.₄₅N₀.₃₆ on 4H-SiC", "family": "amorphous insulators on GaN and silicon carbide", "design": {"channel": "4H-SiC", "host": "Ta", "guest": "Y", "share": 0.5, "nitrogen": 0.2}, "what": "one cell of amorphous Ta₀.₅Y₀.₅O₁.₄₅N₀.₃₆", "formula": "Ta17Y17N12O50", "method": "Quenched from the melt with the learned potential PET-MAD, which also gave the vibrations, and relaxed with its cell in r²SCAN (our DFT code). The gap with vibrations is from one snapshot, so its difference from the gap at rest is noisy. A gap is at Γ. It passes over one filled level for every 20 anions, and up to as many empty ones that are spread over fewer than ten atoms. The optical permittivity is from r²SCAN in VASP.", "check_against_measurements": {"summary": "Barriers for holes were compared with 18 photoemission values from three groups, mostly of simple oxides on GaN. A change of insulator within one group's values was 0.63 eV off, against 1.03 eV for predicting no change, but among the metal oxides alone it was hardly better than predicting no change. Barriers for electrons failed the same check (1.6 eV off, no better than no change), and oxynitrides, the interface's own dipole and the other properties are unchecked.", "properties": {"barrier for holes": {"bar": "missed, with an error in a change of 0.63 eV, where 0.5 was allowed and predicting no change gives 1.03", "least_change_taken_as_resolved": "0.65 eV"}}, "failed": {"barrier for electrons": "an error in a change of 1.63 eV, against a bar of 0.50 and 1.60 for predicting no change"}}, "known_limit": "Against 12 measured cases on GaN and SiC, ten of this method's conduction edges were within about 0.8 eV, as often high as low. MgO's was about 3 eV too low, and that of an oxide of Al and Ti 1.5 eV too high. So a change in the barrier for electrons between insulators was no better than predicting none.", "caveats": ["By our own rule, a cell is partly crystallised if its cations' strongest Bragg peak is over half a perfect crystal's. Glassy ones have 0.15 to 0.4 of it, and some lie between.", "The hybrid's gaps of these glasses can miss those of real films by about 2 eV either way. Silica's is 9.9 eV against a measured 8.9 (Afanas'ev and Stesmans, 2000), and MgO's barriers on GaN are 2.3 eV for holes and 0.1 for electrons, against a measured 1.2 and 2.8 (Supardan and colleagues, 2019)."], "quench_ps": 14.1, "partly_crystallised": false, "density_g_cm3": 6.731, "optical_permittivity_zz": 4.374, "gap_ev": {"r2scan": 3.393, "hse06": 4.255, "dielectric_dependent_pbe0": 4.838, "dielectric_dependent_pbe0_with_vibrations": 4.341}, "cations": {"Ta": {"anions_around": 5.412, "median_bond_angstrom": 1.972}, "Y": {"anions_around": 6.647, "median_bond_angstrom": 2.327}}, "largest_force_left_ev_angstrom": 0.043, "structure_from_learned_potential": {"lattice_angstrom": [[11.111, 0.0, 0.0], [0.0, 11.111, 0.0], [0.0, 0.0, 11.111]], "sites_fractional": [["O", 0.0947, 0.3372, 0.2932], ["O", 0.5251, 0.1811, 0.0467], ["Ta", 0.5092, 0.3457, 0.6134], ["Ta", 0.8891, 0.5786, 0.9066], ["O", 0.0818, 0.8021, 0.6547], ["Y", 0.362, 0.5815, 0.1125], ["O", 0.1922, 0.6766, 0.1548], ["O", 0.6013, 0.9816, 0.961], ["Y", 0.7408, 0.1342, 0.1119], ["Ta", 0.1212, 0.4267, 0.53], ["O", 0.1568, 0.2216, 0.9856], ["Y", 0.1463, 0.6667, 0.7827], ["O", 0.4351, 0.1508, 0.3004], ["Ta", 0.5152, 0.3527, 0.0752], ["O", 0.1402, 0.8339, 0.9293], ["O", 0.9156, 0.1054, 0.4186], ["Ta", 0.7236, 0.4963, 0.1913], ["O", 0.939, 0.1796, 0.1496], ["N", 0.4462, 0.174, 0.5472], ["O", 0.5828, 0.2236, 0.7787], ["Y", 0.1575, 0.0542, 0.8672], ["N", 0.4986, 0.5148, 0.6617], ["O", 0.0309, 0.5095, 0.8668], ["Ta", 0.0783, 0.2743, 0.1324], ["Y", 0.3035, 0.2979, 0.3437], ["O", 0.9721, 0.34, 0.566], ["Ta", 0.745, 0.2926, 0.7866], ["O", 0.2104, 0.921, 0.1622], ["N", 0.7765, 0.6258, 0.5463], ["O", 0.7459, 0.8976, 0.752], ["O", 0.229, 0.725, 0.4731], ["O", 0.9187, 0.716, 0.8053], ["Ta", 0.7761, 0.9994, 0.4257], ["Y", 0.8356, 0.4344, 0.466], ["Y", 0.3615, 0.0711, 0.1356], ["Y", 0.0633, 0.0397, 0.2902], ["O", 0.9771, 0.0088, 0.8033], ["Ta", 0.5016, 0.0587, 0.4343], ["N", 0.8054, 0.8309, 0.3729], ["O", 0.873, 0.463, 0.2714], ["Y", 0.3807, 0.587, 0.485], ["Y", 0.0032, 0.1458, 0.6068], ["Ta", 0.8495, 0.7961, 0.1956], ["Y", 0.5748, 0.8569, 0.6559], ["O", 0.4625, 0.7065, 0.003], ["O", 0.9052, 0.9291, 0.5683], ["O", 0.1383, 0.2202, 0.7492], ["N", 0.1892, 0.2487, 0.5092], ["O", 0.6745, 0.0737, 0.3096], ["O", 0.5527, 0.5105, 0.1458], ["N", 0.6461, 0.0011, 0.5321], ["N", 0.7141, 0.6858, 0.2075], ["O", 0.6202, 0.6898, 0.766], ["N", 0.1883, 0.4994, 0.6644], ["Y", 0.1986, 0.3809, 0.8527], ["Ta", 0.0993, 0.8054, 0.0881], ["O", 0.0087, 0.5507, 0.4604], ["N", 0.2181, 0.0191, 0.6684], ["Y", 0.0668, 0.5335, 0.2579], ["O", 0.9407, 0.7117, 0.0489], ["N", 0.782, 0.4795, 0.8036], ["O", 0.1997, 0.1596, 0.2143], ["O", 0.7579, 0.9226, 0.1302], ["O", 0.6668, 0.517, 0.3652], ["O", 0.3354, 0.7591, 0.6957], ["O", 0.5527, 0.7301, 0.4866], ["O", 0.4742, 0.993, 0.7433], ["O", 0.8003, 0.5196, 0.0412], ["O", 0.3622, 0.303, 0.7305], ["O", 0.0012, 0.7303, 0.2735], ["O", 0.0749, 0.4343, 0.0822], ["O", 0.4568, 0.9153, 0.2076], ["O", 0.3502, 0.0691, 0.9328], ["O", 0.1368, 0.9243, 0.429], ["O", 0.7624, 0.2388, 0.9431], ["Ta", 0.5096, 0.0864, 0.8725], ["Y", 0.5796, 0.8275, 0.0921], ["O", 0.2701, 0.5639, 0.9102], ["O", 0.6762, 0.326, 0.163], ["N", 0.3919, 0.9284, 0.4798], ["Ta", 0.2854, 0.1787, 0.6313], ["O", 0.4468, 0.394, 0.4625], ["Ta", 0.2568, 0.8712, 0.5811], ["Ta", 0.9056, 0.8789, 0.7308], ["Y", 0.3109, 0.8192, 0.3078], ["Ta", 0.6898, 0.6855, 0.4052], ["N", 0.6831, 0.3724, 0.6096], ["O", 0.489, 0.4277, 0.9322], ["O", 0.401, 0.6514, 0.2939], ["O", 0.23, 0.4829, 0.3986], ["Ta", 0.6781, 0.5533, 0.6772], ["O", 0.3624, 0.3654, 0.1478], ["O", 0.9842, 0.924, 0.148], ["Y", 0.4395, 0.6172, 0.8297], ["Y", 0.01, 0.7623, 0.4711], ["O", 0.8446, 0.1931, 0.7075]]}, "structure_after_r2scan": {"lattice_angstrom": [[11.156, 0.059, -0.009], [0.059, 10.95, 0.58], [-0.009, 0.58, 11.251]], "sites_fractional": [["O", 0.1432, 0.4521, 0.1401], ["O", 0.5214, 0.1801, 0.0292], ["Ta", 0.5183, 0.3388, 0.6146], ["Ta", 0.901, 0.52, 0.903], ["O", 0.076, 0.7781, 0.6738], ["Y", 0.3505, 0.569, 0.1208], ["O", 0.1983, 0.7011, 0.1661], ["O", 0.5641, 0.9668, 0.9125], ["Y", 0.78, 0.1445, 0.1288], ["Ta", 0.1271, 0.4004, 0.5165], ["O", 0.1439, 0.2377, 0.9762], ["Y", 0.1526, 0.6887, 0.8364], ["O", 0.4432, 0.1397, 0.2971], ["Ta", 0.5374, 0.3501, 0.0694], ["O", 0.14, 0.8582, 0.9586], ["O", 0.9074, 0.0904, 0.4322], ["Ta", 0.7275, 0.5166, 0.1784], ["O", 0.9567, 0.2044, 0.1917], ["N", 0.4491, 0.184, 0.5326], ["O", 0.5967, 0.2143, 0.7702], ["Y", 0.1435, 0.0601, 0.8738], ["N", 0.4992, 0.5032, 0.6644], ["O", 0.0582, 0.5082, 0.8332], ["Ta", 0.0781, 0.3025, 0.1087], ["Y", 0.3377, 0.2953, 0.3533], ["O", 0.9756, 0.3165, 0.547], ["Ta", 0.7602, 0.2687, 0.7801], ["O", 0.2036, 0.9465, 0.203], ["N", 0.7643, 0.6169, 0.5375], ["O", 0.7572, 0.8838, 0.8063], ["O", 0.2243, 0.7333, 0.474], ["O", 0.935, 0.6989, 0.8565], ["Ta", 0.7709, 0.9858, 0.4476], ["Y", 0.8355, 0.4322, 0.4614], ["Y", 0.3531, 0.0924, 0.1395], ["Y", 0.0683, 0.0573, 0.3064], ["O", 0.9863, 0.9896, 0.7891], ["Ta", 0.5029, 0.0555, 0.4471], ["N", 0.7913, 0.8321, 0.3724], ["O", 0.8807, 0.4718, 0.2596], ["Y", 0.3636, 0.5752, 0.4978], ["Y", 0.0171, 0.1153, 0.6004], ["Ta", 0.8443, 0.8236, 0.2029], ["Y", 0.5827, 0.8876, 0.7273], ["O", 0.4534, 0.7044, 0.9957], ["O", 0.876, 0.8842, 0.5889], ["O", 0.1513, 0.2156, 0.7351], ["N", 0.1977, 0.2247, 0.4986], ["O", 0.6748, 0.074, 0.3292], ["O", 0.5582, 0.5118, 0.1371], ["N", 0.6378, 0.9849, 0.5535], ["N", 0.7152, 0.7003, 0.2036], ["O", 0.622, 0.6846, 0.7498], ["N", 0.2202, 0.4687, 0.6276], ["Y", 0.2152, 0.3821, 0.8172], ["Ta", 0.0973, 0.8373, 0.1204], ["O", 0.0078, 0.545, 0.4575], ["N", 0.2074, 0.0045, 0.6822], ["Y", 0.0572, 0.5726, 0.263], ["O", 0.956, 0.7322, 0.1026], ["N", 0.7951, 0.4544, 0.7909], ["O", 0.1928, 0.2004, 0.2226], ["O", 0.7422, 0.9419, 0.1199], ["O", 0.6732, 0.5143, 0.3527], ["O", 0.3226, 0.7529, 0.7126], ["O", 0.5266, 0.7264, 0.442], ["O", 0.436, 0.0313, 0.7304], ["O", 0.7867, 0.5652, 0.0228], ["O", 0.3811, 0.2631, 0.7451], ["O", 0.0131, 0.7747, 0.2991], ["O", 0.9483, 0.3872, 0.0134], ["O", 0.4511, 0.9155, 0.1797], ["O", 0.3275, 0.079, 0.9436], ["O", 0.1065, 0.9425, 0.4779], ["O", 0.7802, 0.2073, 0.9391], ["Ta", 0.4775, 0.1095, 0.8655], ["Y", 0.5737, 0.8295, 0.0728], ["O", 0.2815, 0.5437, 0.911], ["O", 0.695, 0.3295, 0.1486], ["N", 0.3752, 0.9395, 0.4849], ["Ta", 0.2943, 0.153, 0.6354], ["O", 0.4551, 0.4066, 0.4621], ["Ta", 0.244, 0.8684, 0.5846], ["Ta", 0.907, 0.8519, 0.7551], ["Y", 0.3392, 0.8114, 0.3116], ["Ta", 0.6752, 0.6837, 0.3924], ["N", 0.688, 0.3674, 0.6067], ["O", 0.5244, 0.43, 0.9208], ["O", 0.3868, 0.6278, 0.2937], ["O", 0.2109, 0.461, 0.3736], ["Ta", 0.677, 0.5438, 0.6735], ["O", 0.387, 0.3533, 0.1463], ["O", 0.9712, 0.9646, 0.1535], ["Y", 0.4477, 0.6111, 0.8327], ["Y", 0.0025, 0.7511, 0.4943], ["O", 0.8561, 0.174, 0.7018]]}, "run_times": ["r²SCAN and HSE06 on the channel's crystal in our DFT code (8 atoms): 8 s on 16 vCPUs (Intel Xeon).", "melt, quench and vibrations of the glass with PET-MAD, 6 runs (96 atoms): 1,763 to 1,909 s each on 4 vCPUs (AMD EPYC).", "r²SCAN relaxation of the glass in our DFT code, 6 runs (96 atoms): 224 to 986 s each on 16 vCPUs (Intel Xeon).", "levels of the glass in our DFT code, once with HSE06 and twice with dielectric-dependent PBE0, 6 runs (96 atoms): 315 to 488 s each on 16 vCPUs (Intel Xeon).", "melt and quench of the insulator on the channel with PET-MAD, 10 runs (269 atoms): 802 to 1,471 s each on 16 vCPUs (AMD EPYC, Intel Xeon).", "r²SCAN relaxation of the stack in our DFT code, 10 runs (365 atoms): 210 to 545 s each on 16 vCPUs (Intel Xeon)."]}